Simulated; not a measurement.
{"series": "Responses to fields and strains: HfO2 with 4 X on cation sites and 2 anion vacancies, in a cell of 32 formula units, with the dopants filling adjacent cation planes in turn, normal to the polar phase's b axis, stress-free", "what_changes": "the element X", "about": "These values are gathered from the members' own records, and the series may have further members that aren't given here. A pair of members is compared in the methods that have both. The methods disagree on it if two put it in opposite orders, each by more than any stated margin, and it's otherwise too close to tell if one is within that margin. Signs are counted likewise. A percentage is null where the mean size is within the margin. Agreement between methods doesn't show that they're right.", "quantities": [{"quantity": "the polar phase's mean static permittivity", "methods_and_checks": ["DFT, for one domain at 0 K, from structures that the learned potential PET-MAD proposed. Each functional has its own relaxations. Against measurements, the static permittivity of stress-free cells in r²SCAN+rVV10 had errors of −31 to +145% (8 values) in HfO2 and its alloys and −11 to +27% (6 values) in ZrO2 and its alloys."], "members": [{"member": "Al", "r²SCAN+rVV10": 21.7, "r²SCAN": 22.7, "PBEsol": 23.2, "LDA": 21.1, "HSE06": 22.6}, {"member": "Y", "r²SCAN+rVV10": 21.7, "r²SCAN": 22.3, "PBEsol": 23.1, "LDA": 22.0, "HSE06": 21.5}, {"member": "La", "r²SCAN+rVV10": 23.1, "r²SCAN": 24.0, "PBEsol": 24.7, "LDA": 26.2, "HSE06": 23.5}], "agreement": {"margin": 0.2, "all methods": {"on_each_member's_sign": {"agree": 3, "disagree": 0}, "on_each_pair's_order": {"agree": 2, "disagree": 1}}, "r²SCAN against r²SCAN+rVV10": {"on_each_member's_sign": {"agree": 3, "disagree": 0}, "on_each_pair's_order": {"agree": 2, "disagree": 0, "too_close_to_tell": 1}, "mean_difference": 0.833, "mean_absolute_difference_as_percent_of_the_mean_size": 3.8, "mean_absolute_difference_in_changes_between_members_as_percent_of_their_mean_size": 28.6}, "PBEsol against r²SCAN+rVV10": {"on_each_member's_sign": {"agree": 3, "disagree": 0}, "on_each_pair's_order": {"agree": 2, "disagree": 0, "too_close_to_tell": 1}, "mean_difference": 1.5, "mean_absolute_difference_as_percent_of_the_mean_size": 6.8, "mean_absolute_difference_in_changes_between_members_as_percent_of_their_mean_size": 14.3}, "LDA against r²SCAN+rVV10": {"on_each_member's_sign": {"agree": 3, "disagree": 0}, "on_each_pair's_order": {"agree": 2, "disagree": 0, "too_close_to_tell": 1}, "mean_difference": 0.933, "mean_absolute_difference_as_percent_of_the_mean_size": 6.0, "mean_absolute_difference_in_changes_between_members_as_percent_of_their_mean_size": 264.3}, "HSE06 against r²SCAN+rVV10": {"on_each_member's_sign": {"agree": 3, "disagree": 0}, "on_each_pair's_order": {"agree": 2, "disagree": 0, "too_close_to_tell": 1}, "mean_difference": 0.367, "mean_absolute_difference_as_percent_of_the_mean_size": 2.3, "mean_absolute_difference_in_changes_between_members_as_percent_of_their_mean_size": 78.6}}}, {"quantity": "the polar phase's e33, in C/m²", "methods_and_checks": ["DFT, for one domain at 0 K, from structures that the learned potential PET-MAD proposed. Each functional has its own relaxations. Signs are for an axis along the polarisation, as counted from the fluorite structure. This quantity wasn't checked against measurements in HfO2 or ZrO2."], "members": [{"member": "Al", "r²SCAN": -1.43, "PBEsol": -1.43, "LDA": -1.47, "HSE06": -1.62}, {"member": "Y", "r²SCAN": -0.99, "PBEsol": -0.99, "LDA": -1.07, "HSE06": -0.92}, {"member": "La", "r²SCAN": -1.46, "PBEsol": -1.44, "LDA": -2.26, "HSE06": -1.43}]}, {"quantity": "the polar phase's d33 with its plane clamped, in pm/V", "methods_and_checks": ["DFT, for one domain at 0 K, from structures that the learned potential PET-MAD proposed. Each functional has its own relaxations. Signs are for an axis along the polarisation, as counted from the fluorite structure. This quantity wasn't checked against measurements in HfO2 or ZrO2."], "members": [{"member": "Al", "r²SCAN": -3.97, "PBEsol": -4.18, "LDA": -4.12, "HSE06": -4.49}, {"member": "Y", "r²SCAN": -2.63, "PBEsol": -2.72, "LDA": -2.84, "HSE06": -2.4}, {"member": "La", "r²SCAN": -4.28, "PBEsol": -4.29, "LDA": -7.05, "HSE06": -4.15}]}, {"quantity": "the tetragonal phase's mean static permittivity", "methods_and_checks": ["DFT, for one domain at 0 K, from structures that the learned potential PET-MAD proposed. Each functional has its own relaxations. Against measurements, the static permittivity of stress-free cells in r²SCAN+rVV10 had errors of −31 to +145% (8 values) in HfO2 and its alloys and −11 to +27% (6 values) in ZrO2 and its alloys."], "members": [{"member": "Al", "note": "In every method the tetragonal cell has distorted with the cell's own period, and only 57 to 76% of the Hf and Zr that could have eight bonds keep them. That can halve its permittivity.", "r²SCAN+rVV10": 33.0, "r²SCAN": 32.4, "PBEsol": 33.9, "LDA": 34.9, "HSE06": 28.0}, {"member": "Y", "note": "In every method the tetragonal cell has distorted with the cell's own period, and only 43% of the Hf and Zr that could have eight bonds keep them. That can halve its permittivity.", "r²SCAN+rVV10": 25.4, "r²SCAN": 26.8, "PBEsol": 27.2, "LDA": 25.6, "HSE06": 25.3}, {"member": "La", "note": "In every method the tetragonal cell has distorted with the cell's own period, and only 33% of the Hf and Zr that could have eight bonds keep them. That can halve its permittivity.", "r²SCAN+rVV10": 28.6, "r²SCAN": 30.2, "PBEsol": 30.8, "LDA": 28.9, "HSE06": 29.8}], "agreement": {"margin": 0.3, "all methods": {"on_each_member's_sign": {"agree": 3, "disagree": 0}, "on_each_pair's_order": {"agree": 2, "disagree": 1}}, "r²SCAN against r²SCAN+rVV10": {"on_each_member's_sign": {"agree": 3, "disagree": 0}, "on_each_pair's_order": {"agree": 3, "disagree": 0}, "mean_difference": 0.8, "mean_absolute_difference_as_percent_of_the_mean_size": 4.1, "mean_absolute_difference_in_changes_between_members_as_percent_of_their_mean_size": 28.9}, "PBEsol against r²SCAN+rVV10": {"on_each_member's_sign": {"agree": 3, "disagree": 0}, "on_each_pair's_order": {"agree": 3, "disagree": 0}, "mean_difference": 1.63, "mean_absolute_difference_as_percent_of_the_mean_size": 5.6, "mean_absolute_difference_in_changes_between_members_as_percent_of_their_mean_size": 17.1}, "LDA against r²SCAN+rVV10": {"on_each_member's_sign": {"agree": 3, "disagree": 0}, "on_each_pair's_order": {"agree": 3, "disagree": 0}, "mean_difference": 0.8, "mean_absolute_difference_as_percent_of_the_mean_size": 2.8, "mean_absolute_difference_in_changes_between_members_as_percent_of_their_mean_size": 22.4}, "HSE06 against r²SCAN+rVV10": {"on_each_member's_sign": {"agree": 3, "disagree": 0}, "on_each_pair's_order": {"agree": 2, "disagree": 1}, "mean_difference": -1.3, "mean_absolute_difference_as_percent_of_the_mean_size": 7.2, "mean_absolute_difference_in_changes_between_members_as_percent_of_their_mean_size": 81.6}}}, {"quantity": "the monoclinic phase's mean static permittivity", "methods_and_checks": ["DFT, for one domain at 0 K, from structures that the learned potential PET-MAD proposed. Each functional has its own relaxations. Against measurements, the static permittivity of stress-free cells in r²SCAN+rVV10 had errors of −31 to +145% (8 values) in HfO2 and its alloys and −11 to +27% (6 values) in ZrO2 and its alloys."], "members": [{"member": "Al", "r²SCAN+rVV10": 16.5, "r²SCAN": 16.7, "PBEsol": 17.3, "LDA": 16.6, "HSE06": 16.1}, {"member": "Y", "r²SCAN+rVV10": 17.2, "r²SCAN": 17.5, "PBEsol": 18.0, "LDA": 17.2, "HSE06": 16.8}, {"member": "La", "r²SCAN+rVV10": 19.4, "r²SCAN": 20.0, "PBEsol": 20.3, "LDA": 19.2, "HSE06": 19.2}], "agreement": {"margin": 0.2, "all methods": {"on_each_member's_sign": {"agree": 3, "disagree": 0}, "on_each_pair's_order": {"agree": 3, "disagree": 0}}, "r²SCAN against r²SCAN+rVV10": {"on_each_member's_sign": {"agree": 3, "disagree": 0}, "on_each_pair's_order": {"agree": 3, "disagree": 0}, "mean_difference": 0.367, "mean_absolute_difference_as_percent_of_the_mean_size": 2.1, "mean_absolute_difference_in_changes_between_members_as_percent_of_their_mean_size": 13.8}, "PBEsol against r²SCAN+rVV10": {"on_each_member's_sign": {"agree": 3, "disagree": 0}, "on_each_pair's_order": {"agree": 3, "disagree": 0}, "mean_difference": 0.833, "mean_absolute_difference_as_percent_of_the_mean_size": 4.7, "mean_absolute_difference_in_changes_between_members_as_percent_of_their_mean_size": 3.4}, "LDA against r²SCAN+rVV10": {"on_each_member's_sign": {"agree": 3, "disagree": 0}, "on_each_pair's_order": {"agree": 3, "disagree": 0}, "mean_difference": -0.0333, "mean_absolute_difference_as_percent_of_the_mean_size": 0.6, "mean_absolute_difference_in_changes_between_members_as_percent_of_their_mean_size": 10.3}, "HSE06 against r²SCAN+rVV10": {"on_each_member's_sign": {"agree": 3, "disagree": 0}, "on_each_pair's_order": {"agree": 3, "disagree": 0}, "mean_difference": -0.333, "mean_absolute_difference_as_percent_of_the_mean_size": 1.9, "mean_absolute_difference_in_changes_between_members_as_percent_of_their_mean_size": 6.9}}}]}